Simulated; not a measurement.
{"formula": "Sc3BiSb2", "space_group": "C2/c", "property": "band gap", "method": {"name": "HSE06, without phonons or spin–orbit coupling, but for the values that name the coupling", "program": "dft", "known_error": "In our tests HSE06 closed several narrow gaps, of up to 0.3 eV, and an optical one of 0.75 eV. A zero can also be false where the real crystal has a lower symmetry."}, "structure": {"cell": {"a": 7.229, "b": 12.51, "c": 7.23, "beta": 109.45}, "sites": [["Sc", "4c", 0.25, 0.25, 0], ["Sc", "8f", 0.2431, 0.0854, 0.4982], ["Bi", "4e", 0, 0.5816, 0.25], ["Sb", "4e", 0, 0.2519, 0.25], ["Sb", "4e", 0, 0.9164, 0.25]], "relaxed_in": "r²SCAN+rVV10", "starting_structure": "a calculated one from the Alexandria database"}, "values": {"band_gap_eV": 0.0, "band_gap_with_spin_orbit_eV": 0.0}, "ground_state": {"method": "r²SCAN+rVV10", "program": "dft", "energy_above_hull_meV_per_atom": 5, "band_gap_eV": 0.0, "band_gap_with_spin_orbit_eV": 0.0, "magnetic_order": "none"}, "notes_on_the_results": {"notes": ["When HSE06 is made self-consistent with spin–orbit coupling, there is still no gap."]}, "run_times": {"this_property": ["HSE06 single point with band energies (12 atoms, 60 k-points, bands at 4 k-points): 38 s on 16 vCPUs (AMD EPYC).", "r²SCAN+SOC single point with band energies (12 atoms, 100 k-points, with a search for the band edges over many further k-points): 19 s on 16 vCPUs (AMD EPYC).", "HSE06+SOC single point with band energies (12 atoms, 60 k-points, bands at 2 k-points): 7.8 min on 32 vCPUs (Intel Xeon).", "r²SCAN single point (12 atoms, 32 k-points): 13 s on 4 vCPUs (Intel Xeon).", "r²SCAN single point (12 atoms, 288 k-points): 15 s on 16 vCPUs (AMD EPYC).", "r²SCAN single point with band energies (12 atoms, 160 k-points, bands at 241 k-points): 16 s on 16 vCPUs (AMD EPYC).", "Together these used 4.6 vCPU-hours."]}}